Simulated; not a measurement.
{"formula": "Ba3BiAs", "space_group": "P2_1/c", "property": "band gap", "method": {"name": "HSE06, without phonons or spin–orbit coupling, but for the values that name the coupling", "program": "dft", "known_error": "In our tests on 56 compounds of Tl, Pb or Bi, HSE06 without spin–orbit coupling missed the measured gap by 0.5 eV on average, and was usually too wide."}, "notes": ["The change that spin–orbit coupling makes to the gap is from HSE06 made self-consistent with it.", "In our tests on 16 gaps under 4 eV, HSE06 with the coupling was 0.2 eV narrower than measured on average, and it can be 1 eV narrower in an ionic crystal.", "Coordinates of k are in the reciprocal axes of the conventional cell."], "caution": "The crystal's structure or ground state is in some doubt; see the notes after the results.", "values": {"band_gap_eV": 0.99, "gap_type": "indirect, but nearly direct", "valence_top_at": "zone-boundary point k = (0.5, 0, 0)", "conduction_bottom_at": "Γ", "least_direct_gap_eV": 1.01, "least_direct_gap_at": "Γ", "band_gap_with_spin_orbit_eV": 0.84, "gap_type_with_spin_orbit": "indirect", "least_direct_gap_with_spin_orbit_eV": 0.93}, "structure": {"cell": {"a": 9.82, "b": 9.118, "c": 9.436, "beta": 100.56}, "sites": [["Ba", "4e", 0.0471, -0.0019, 0.2195], ["Ba", "4e", 0.2622, 0.6112, 0.0801], ["Ba", "4e", 0.3715, 0.2076, 0.9773], ["Bi", "4e", 0.4066, 0.5647, 0.7623], ["As", "4e", 0.0643, 0.2153, 0.5178]], "relaxed_in": "r²SCAN+rVV10", "starting_structure": "a calculated one from the Alexandria database"}, "ground_state": {"method": "r²SCAN+rVV10", "program": "dft", "energy_above_hull_meV_per_atom": 36, "band_gap_eV": 0.77, "band_gap_with_spin_orbit_eV": 0.71, "magnetic_order": "none"}, "notes_on_the_results": {"notes": ["The coupling changes the ground state's gap by at most a third, and on average narrows its direct gaps by under a third of the least one, so the bands are taken not to be inverted by it.", "The remaining notes are on the crystal's structure and ground state.", "The crystal lies 36 meV per atom above another structure of this formula, one from our own calculations in space group Pnma."]}, "run_times": {"this_property": ["HSE06 single point with band energies, 2 runs (20 atoms, bands at 9 k-points): 28 s (6 k-points) and 37 s (12 k-points) on 32 vCPUs (AMD EPYC).", "HSE06+SOC single point with band energies (20 atoms, 12 k-points, bands at 2 k-points): 2.5 min on 32 vCPUs (AMD EPYC).", "Together these used 1.9 vCPU-hours."]}}